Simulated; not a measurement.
{"formula": "P2O5", "space_group": "Fdd2", "property": "lattice thermal conductivity", "of": {"temperature_K": 600}, "method": {"name": "the phonons' Boltzmann equation with three-phonon, four-phonon and isotope scattering, and wave-like tunnelling between branches, on forces from r²SCAN", "program": "The DFT code, and phono3py 4.13, with our own scripts for the force constants, the four-phonon rates and the isotopes' scattering", "known_error": "In our test of r²SCAN near 300 K on 44 crystals that are bonded in three dimensions, it lay typically 13% above single crystals' measured values and 50% above polycrystals', and one in ten was off by a factor of 2. Our first tests had four-phonon rates from the quartic constants alone. With this record's method, on r²SCAN's or r²SCAN+rVV10's forces from the DFT code, 68 crystals' conductivities near 300 K lay a median of 12% above their measured values, and missed them by a factor of 1.3 on average. Most of those have no molecular ion."}, "notes": ["The conductivity is a mean over directions, for the perfect lattice as it is at 0 K, whether or not that survives to this temperature.", "The force constants were fitted to the forces in 100 randomly displaced supercells, with Born charges found by perturbation theory with r²SCAN.", "The strongest bonds set the cubic forces' share, which says little of a loosely held atom.", "The carriers' medians are weighted by the heat that each mode carries, and that of the free path needn't be the product of the other two. These medians follow whichever modes still carry the heat, so more scattering can raise them.", "The carriers' speed along a direction is only its part that way, and the figures that name no direction are of the mean.", "Branches are counted from the lowest at each wavevector.", "The phonons' mesh has 540 wavevectors, and a listed mode's share of the heat is that of all its equivalent wavevectors together. The modes nearest Γ also stand for the longer waves that the mesh misses, so their shares, and those of the lowest frequencies, depend on the mesh.", "Tunnelling between branches is in the conductivity, and is left out of the shares of the heat and of the medians.", "The grains' walls are taken to scatter every phonon. The values by axis within one grain have the bulk crystal's tunnelling.", "An element's sites are numbered in the order in which the structure lists them.", "Wavevectors q are in the reciprocal axes of the conventional cell.", "The remaining notes are on the crystal's structure and ground state.", "A real form can lie above another if it is made at high pressure or temperature. DFT can also misrank two forms, as r²SCAN puts rutile above anatase, and hcp Co above bcc.", "The gap in r²SCAN is typically 20 to 30% too narrow, by our tests."], "structure": {"cell": {"a": 8.137, "b": 16.367, "c": 5.32}, "sites": [["P", "16b", 0.0802, 0.0753, 0], ["O", "8a", 0, 0, 0.1431], ["O", "16b", 0.0709, 0.3637, 0.4746], ["O", "16b", 0.0842, 0.3062, 0.0188]], "relaxed_in": "r²SCAN", "starting_structure": "a measured one from the Crystallography Open Database"}, "values": {"conductivity_W_per_m_K": 2.8, "conductivity_by_axis_W_per_m_K": {"a": 3.8, "b": 2.8, "c": 1.8}, "isotopically_pure_conductivity_W_per_m_K": 2.8, "conductivity_in_100_nm_grains_W_per_m_K": 2.6, "conductivity_by_axis_within_one_100_nm_grain_W_per_m_K": {"a": 3.6, "b": 2.5, "c": 1.7}, "frequency_below_which_heat_is_carried_in_100_nm_grains_cm-1": {"50%": 168, "90%": 537}, "percent_of_heat_by_the_lowest_three_branches_in_100_nm_grains": 39, "lattice_thermal_diffusivity_mm2_per_s": 1.0, "isochoric_heat_capacity_MJ_per_m3_K": 2.7, "heat_carriers": {"median_free_path_nm": null, "median_speed_km_per_s": 2.7, "median_lifetime_ps": null, "percent_of_heat_capacity_that_carries_half_the_heat": null}, "heat_carriers_along_the_best_direction": {"median_speed_km_per_s": 2.4, "median_lifetime_ps": null, "percent_of_heat_capacity_that_carries_half_the_heat": null}, "heat_carriers_along_the_worst_direction": {"median_speed_km_per_s": 1.8, "median_lifetime_ps": null, "percent_of_heat_capacity_that_carries_half_the_heat": null}, "frequency_below_which_heat_is_carried_cm-1": {"50%": 140, "90%": 505}, "percent_of_heat_by_frequency_cm-1": {"0 to 100": 45, "100 to 200": 17, "200 to 300": 12, "300 to 400": 8, "400 to 500": 8, "500 to 600": 2, "600 to 700": 0, "700 to 800": 3, "over 800": 5}, "percent_of_heat_by_branch": {"1": 17, "2": 15, "3": 12, "4": 3, "5": 2, "6": 2, "7 to 42": 49}, "modes_that_carry_the_most_heat": [{"branch": 3, "at": "q = (0, 1/3, 1/9)", "equivalent_wavevectors": 4, "frequency_cm-1": 53, "speed_km_per_s": 6.5, "lifetime_ps": null, "percent_of_heat": null}, {"branch": 3, "at": "q = (0, 1/3, 0)", "equivalent_wavevectors": 2, "frequency_cm-1": 50, "speed_km_per_s": 6.6, "lifetime_ps": null, "percent_of_heat": null}, {"branch": 1, "at": "q = (1/5, 0, 1/9)", "equivalent_wavevectors": 4, "frequency_cm-1": 27, "speed_km_per_s": 3.3, "lifetime_ps": null, "percent_of_heat": null}, {"branch": 2, "at": "q = (1/5, 1/3, 0)", "equivalent_wavevectors": 4, "frequency_cm-1": 42, "speed_km_per_s": 3.3, "lifetime_ps": null, "percent_of_heat": null}, {"branch": 1, "at": "q = (1/5, 1/3, 1/9)", "equivalent_wavevectors": 8, "frequency_cm-1": 30, "speed_km_per_s": 2.8, "lifetime_ps": null, "percent_of_heat": null}, {"branch": 2, "at": "q = (0, 0, 1/9)", "equivalent_wavevectors": 2, "frequency_cm-1": 25, "speed_km_per_s": 3.5, "lifetime_ps": null, "percent_of_heat": null}, {"branch": 2, "at": "q = (1/5, 1/3, 1/9)", "equivalent_wavevectors": 8, "frequency_cm-1": 47, "speed_km_per_s": 3.0, "lifetime_ps": null, "percent_of_heat": null}, {"branch": 2, "at": "q = (1/5, 0, 1/9)", "equivalent_wavevectors": 4, "frequency_cm-1": 33, "speed_km_per_s": 3.5, "lifetime_ps": null, "percent_of_heat": null}], "heat_capacity_weighted_anharmonic_linewidth_percent_of_frequency": 2.6, "cubic_forces_at_classical_thermal_displacements_percent_of_harmonic": 18, "four_phonon_percent_of_heat_carrying_phonons_scattering": 12, "tunnelling_percent_of_conductivity": 21}, "ground_state": {"method": "r²SCAN", "program": "dft", "energy_above_hull_meV_per_atom": 7, "magnetic_order": "none"}, "notes_on_the_results": {"notes": ["The isotopes' scattering is by Tamura's formula, with each atom's density of modes from our own sum over 23,809 wavevectors, in place of phono3py's widths.", "The four-phonon rates are our own sum of the golden rule. Beside the quartic constants, their amplitude has the cubic ones in second order, which cancel much of the quartic term where stiff bonds swing.", "Resonances, which the three-phonon rates already count, are subtracted from the four-phonon ones, and a rate that then falls below zero is set to zero.", "The conductivity along b may not be converged, since the mesh of phonons has no more wavevectors along b than the coarser one that checks it.", "In a piezoelectric crystal single modes' lifetimes are sensitive to the dynamical quadrupoles, which are left out. So the listed modes have no lifetimes or shares of the heat, and only the speed is given for the carriers.", "The conductivity would be 12% higher without four-phonon scattering, and 1% higher in the relaxation-time approximation.", "Our own correction for the longest sound waves, which phono3py's mesh samples poorly, gives 7% of the conductivity.", "Tunnelling isn't calculated again for the mean values without four-phonon scattering, with one isotope of each element and in grains, but is held at 0.59 W/(m K).", "By the fitted force constants, the lowest optical mode at Γ is 85 cm⁻¹, with 66% of its kinetic energy on O (33% on O2 and 32% on O3) and 34% on P; and the lowest mode of the waves that double the cell, at the zone-boundary point q = (0, 1, 0), is 38 cm⁻¹, with 60% of its kinetic energy on O (31% on O3 and 20% on O2) and 40% on P. Under 40 cm⁻¹ the fit can be off by tens of cm⁻¹, and can hide a weak instability.", "A separate calculation of its harmonic spectrum, by frozen waves, found no imaginary mode at its own wavevectors.", "The remaining notes are on the crystal's structure and ground state.", "The crystal lies 7 meV per atom above another structure of this formula, a measured one (COD 2003536) in space group Pnma, whose strongest bonds, judged by their lengths, form layers."]}, "run_times": {"this_property": ["Drawing of randomly displaced supercells: 2 s on 4 vCPUs (AMD EPYC).", "r²SCAN single point, 48 runs: from 10 s (42 atoms, 6 k-points) to 40 s (70 atoms, 4 k-points) on 4 vCPUs (AMD EPYC), summing to 15 min.", "r²SCAN single point, 56 runs: from 6 s to 15 s (both of those: 56 atoms, 2×2×2 k-mesh) on 16 vCPUs (AMD EPYC), summing to 8.3 min.", "r²SCAN DFPT permittivity and Born charges with their ground state (14 atoms, 48 k-points, further k-points of its own for the field's response): 8 s on 16 vCPUs (AMD EPYC).", "phono3py and our own script, phonon Boltzmann transport with three-phonon scattering and randomly sampled four-phonon processes, after a fit of force constants to given forces (14 atoms, 540 three-phonon q-points): 12 min on 16 vCPUs (AMD EPYC).", "Together these used 6.5 vCPU-hours."]}}